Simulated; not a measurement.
{"formula": "RbK2MoS4", "space_group": "C2", "property": "relaxed structure and formation energy", "method": {"name": "r²SCAN+rVV10", "program": "dft"}, "notes": ["A learned potential took the relaxation's first steps, and DFT finished it. No distortion of lower symmetry was looked for, except any that an order of spins or orbitals brings, so the crystal may be unstable against one.", "The hull is built from a list of measured and predicted phases of these elements, in the same method. Most of those were relaxed by a learned potential and then loosely by DFT, which in a few left the potential's cell as it was.", "In our tests the cohesive energies of 22 transition metals missed by 0.4 eV per atom on average, and a compound carries its elements' errors in proportion.", "The states at the Fermi level are averaged over about 0.1 eV.", "A label such as K1 counts that element's sites, in the structure's order.", "The formation energy is relative to bcc Rb, bcc K, bcc Mo and orthorhombic S₈.", "Our list of phases has no other structure of this formula, so none was compared.", "r²SCAN+rVV10 can give a metal moments that are too large, or that the real one lacks, and can choose the wrong order."], "caution": "Some of these results are doubtful; see the notes after them.", "structure": {"cell": {"a": 10.013, "b": 7.721, "c": 7.682, "beta": 128.98}, "sites": [["Rb", "2a", 0, 0, 0], ["K", "2a", 0, 0.5038, 0], ["K", "2b", 0, 0.9362, 0.5], ["Mo", "2b", 0, 0.43, 0.5], ["S", "4c", 0.1567, 0.2705, 0.8175], ["S", "4c", 0.1757, 0.6007, 0.4921]], "relaxed_in": "r²SCAN+rVV10", "before_relaxation": {"source": "a calculated one from the Alexandria database", "space_group": "I-4", "cell": {"a": 8.219, "c": 8.098}, "sites": [["Rb", "2a", 0, 0, 0], ["K", "2b", 0, 0, 0.5], ["K", "2c", 0, 0.5, 0.25], ["Mo", "2d", 0, 0.5, 0.75], ["S", "8g", 0.1519, 0.334, 0.5913]]}}, "values": {"formation_energy_eV_per_atom": -1.152, "energy_above_hull_meV_per_atom": 36, "cohesive_energy_eV_per_atom": 3.78, "band_gap_eV": 0.0, "states_at_fermi_level_per_eV_per_atom": 0.51, "unenhanced_sommerfeld_coefficient_mJ_per_K2_per_mol_of_atoms": 1.21, "density_g_per_cm3": 2.79, "volume_Å3_per_atom": 28.85, "magnetic_order": "ferromagnetic", "kind_of_order_is_decided_in_this_method": false, "net_moment_μB_per_formula_unit": 1.0, "dimensions_of_bonding": 3, "is_polar": true, "nearest_neighbours_Å": {"Mo–S": 2.23, "K–S": 3.09, "Rb–S": 3.23}, "neighbours": {"Rb": "6 S (2 at 3.23, 2 at 3.29 and 2 at 3.40 Å)", "K1": "6 S (2 at 3.09, 2 at 3.23 and 2 at 3.46 Å)", "K2": "6 S (2 at 3.15, 2 at 3.20 and 2 at 3.45 Å)", "Mo": "4 S (2 at 2.23 and 2 at 2.26 Å) [MoS₄ tetrahedron, angles 108 to 114°]", "S1": "1 Mo at 2.26 Å, 3 K (1 at 3.20, 1 at 3.23 and 1 at 3.46 Å) and 2 Rb at 3.29 and 3.40 Å", "S2": "1 Mo at 2.23 Å, 3 K (1 at 3.09, 1 at 3.15 and 1 at 3.45 Å) and 1 Rb at 3.23 Å"}, "shortest_distances_of_other_pairs_Å": {"K–Mo": 3.81, "Rb–K": 3.83, "K–K": 3.99, "Rb–Mo": 3.99}, "lowest_mixture_of_other_formulas": [{"formula": "K3MoS4", "space_group": "Pnma", "share_of_atoms": 0.667, "formation_energy_eV_per_atom": -1.183, "structure_is_by_analogy": true}, {"formula": "Rb3MoS4", "space_group": "Pnma", "share_of_atoms": 0.333, "formation_energy_eV_per_atom": -1.199, "structure_is_by_analogy": true}], "energy_above_that_mixture_meV_per_atom": 36}, "notes_on_the_results": {"notes": ["The crystal's relaxation moved far from the starting structure.", "The crystal's relaxation began in space group I-4 with 8 atoms in the primitive cell, and didn't keep that symmetry.", "The magnetic order is undecided, since the lowest states are too close to rank with confidence.", "The starting structure's symmetry leaves electrons in a partly filled degenerate level, so strains that split it were tried too, and led to this state."], "on_the_method": {"known_error": "On compounds with a large volume per atom in our tests, it missed measured formation enthalpies by 0.06 eV per atom and volumes by 1.7% on average. Its competing phases and elements may have used any of our builds. Put on one zero, their energies agreed within 0.13 meV per atom in nine of ten, but about one magnetic run in fifty ended in another state."}}, "run_times": {"relaxation_and_ground_state": ["The learned potential PET-MAD, first guess at the structure, which DFT may not use (8 atoms): 13 s on 4 vCPUs (AMD EPYC).", "r²SCAN+rVV10 single point, 5 runs (8 atoms): from 7 s (32 k-points, spin-polarised) to 23 s (72 k-points, spin-polarised, light settings) on 4 vCPUs, summing to 74 s.", "r²SCAN+rVV10 single point, 13 runs (spin-polarised): from 8 s (8 atoms, 192 k-points, light settings) to 37 s (16 atoms, 200 k-points) on 16 vCPUs (Intel Xeon), summing to 4.1 min.", "r²SCAN+rVV10 relaxation, 3 runs (8 atoms, spin-polarised): from 15 s (192 k-points, 5 steps) to 46 s (180 k-points, 10 steps) on 16 vCPUs (Intel Xeon), summing to 87 s.", "r²SCAN+rVV10 single point with band energies, 3 runs (8 atoms, 392 k-points, spin-polarised): from 25 s (bands at 18 k-points) to 38 s (bands at 284 k-points) on 16 vCPUs (Intel Xeon), summing to 88 s.", "Together these used 2.0 vCPU-hours."]}}